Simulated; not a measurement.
{"formula": "Ti3PdN", "space_group": "I4/mcm", "property": "optical response and colour of a metal", "method": {"name": "r²SCAN", "program": "dft", "known_error": "In our tests on 21 metals, its reflectance near 633 nm missed the measured one by 4 percentage points in the median, but by 19 to 28 in copper, TiN and AuAl₂, and in an earlier test by 38 in VN."}, "notes": ["The spectrum is that of independent particles, without local fields or spin–orbit coupling. The free electrons' damping isn't calculated, but taken as 0.1 eV. The transitions between bands are smeared by 0.1 eV, and their lifetimes, which would smooth peaks and dips, are left out.", "A reflectance is a flat surface's at normal incidence, and the colour is that of its mirror reflection in daylight. They and ε are means over polarisations. The film is free-standing and has that mean ε, and the sunlight is AM1.5G. The sphere is far smaller than the wavelength, and a value for a range is a mean over photon energy. The dip is the lowest clear local minimum from 390 to 750 nm, and its place is only rough.", "The lowest plasmon is taken as the first energy at which ε₁ rises through zero with an ε₂ under 2, or under 5 if that zero is sharp. The strongest peak of energy loss can lie far higher. Over 8 eV ε₁ often grazes zero, so the plasmon can be many eV wide, and another zero could have counted. Its energy hasn't been tested against measurement."], "values": {"unscreened_plasma_energy_of_free_electrons_eV": 2.48, "least_unscreened_plasma_energy_over_polarisations_eV": 1.95, "polarisation_of_plasmon_and_onset": "along c", "lowest_plasmon_eV": 13.65, "interband_onset_eV": null, "reflectance_percent": {"450 nm": 50, "550 nm": 47, "633 nm": 51, "650 nm": 53}, "permittivity_at_633_nm": {"ε1": 1.1, "ε2": 16}, "dip_in_reflectance": {"wavelength_nm": 560, "reflectance_percent": 46}, "interband_ε2": {"0.5 eV": 35, "0.75 eV": 33, "1 eV": 36, "1.25 eV": 31, "1.5 eV": 26, "2 eV": 16, "3 eV": 15, "5 eV": 9.5}, "colour_CIELAB": {"L*": 75, "a*": 2, "b*": -2, "C*": 3}, "sunlight_absorbed_by_an_opaque_piece_percent": 46, "daylight_through_a_10_nm_film_percent": 25, "width_of_hyperbolic_range_eV": 0.0, "absorption_of_a_small_sphere_in_water_um2_per_um3": {"400 to 700 nm": 14, "700 to 1350 nm": 4.6}, "mean_interband_ε2_from_800_to_2500_nm": 32}, "structure": {"cell": {"a": 5.75, "c": 8.265}, "sites": [["Ti", "4a", 0, 0, 0.25], ["Ti", "8h", 0.2106, 0.7106, 0], ["Pd", "4b", 0, 0.5, 0.25], ["N", "4c", 0, 0, 0]], "relaxed_in": "r²SCAN", "starting_structure": "a calculated one, made by putting other elements into a structure from the Materials Project or the Crystallography Open Database and relaxing it with the learned potential PET-OMat"}, "ground_state": {"method": "r²SCAN", "program": "dft", "energy_above_hull_meV_per_atom": 0, "magnetic_order": "none"}, "notes_on_the_results": {"notes": ["The free electrons' plasma energy is 2.48 eV (1.9 across c and 3.3 along c). The plasmon is given for light polarised along c, where the crystal conducts best. That polarisation's ε₁ first rises through zero at 0.70 eV, but with an ε₂ of 34 that is too damped to count as a plasmon. The lowest zero that is sharp, or has little loss, is the plasmon at 13.65 eV.", "For light polarised along c, the ε₂ of the transitions between bands is already over 1 at 0.3 eV, the lowest energy that is looked at, so no onset is given. A clear window, in which it stays under 1 just above the plasmon, is looked for only where the plasmon lies under 5 eV.", "At 633 nm, by axis, ε is 4.8 + 17i across c and −6.2 + 14i along c. Depending on the polarisation, it reflects 48% across c and 59% along c, a contrast of 11 points.", "The absorption of a small sphere of it in water has no strong, clear peak between 0.5 and 5 eV, but rises to 47 μm² per μm³ by 5 eV. The sphere's plasmon needs ε₁ near −3.5 and a small ε₂.", "From 1.17 eV to 2.16 eV, ε₁ is negative for one polarisation and positive for another, and that is the widest of several such stretches. But to count as hyperbolic it has to be larger in size than ε₂ in both, and no such range is 0.05 eV wide. Within that stretch it comes nearest at 2.03 eV, where ε is 6.5 + 17i across c and −4.6 + 12i along c."]}, "run_times": {"this_property": ["r²SCAN single point with independent-particle optics (10 atoms, 432 k-points, 143 bands, k·p interpolation between the k-points): 95 s on 4 vCPUs (AMD EPYC)."]}}